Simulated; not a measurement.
{"formula": "SnV3O9", "space_group": "Cc", "property": "band gap and magnetic moments under pressure", "method": {"name": "r²SCAN+U (U = 1 eV on V), from cells of slightly less and more volume with the shape and atoms relaxed, at 0 K", "program": "dft", "known_error": "In our tests of r²SCAN on nine mostly stiff crystals without moments, the gap's dE/d ln V was on average 1.0 eV from the measured one and its dE/dP 7 meV per GPa, though a soft crystal's error per GPa can be many times that, and those tests say nothing of a magnet's slopes."}, "notes": ["The slopes leave out spin–orbit coupling, which can change them.", "The remaining notes are on the crystal's structure and ground state.", "r²SCAN+U can choose the wrong magnetic order, or give one to a crystal that really has none.", "A U can give moments to a compound with one d electron that really has none, as it does the metal SrVO₃, and VO₂, whose ions really pair."], "caution": "The crystal's structure or ground state is in some doubt; see the notes after the results.", "structure": {"cell": {"a": 14.309, "b": 7.105, "c": 10.277, "beta": 126.4}, "sites": [["Sn", "4a", 0, 0.2454, 0], ["V", "4a", 0.127, 0.4051, 0.8166], ["V", "4a", 0.2528, 0.0352, 0.7539], ["V", "4a", 0.3676, 0.3997, 0.6778], ["O", "4a", 0.0189, 0.3616, 0.8359], ["O", "4a", 0.0951, 0.4582, 0.1597], ["O", "4a", 0.1479, 0.0941, 0.0941], ["O", "4a", 0.1921, 0.1821, 0.8156], ["O", "4a", 0.25, 0.4954, 0.504], ["O", "4a", 0.3235, 0.1726, 0.6962], ["O", "4a", 0.35, 0.1086, 0.4078], ["O", "4a", 0.4051, 0.4693, 0.3385], ["O", "4a", 0.4786, 0.3739, 0.6631]], "relaxed_in": "r²SCAN+U (U = 1 eV on V)", "starting_structure": "a calculated one from the Alexandria database"}, "values": {"gap_slope_with_pressure_meV_per_GPa": -59.1, "gap_slope_with_log_volume_eV": 2.26, "least_direct_gap_slope_with_log_volume_eV": 1.93, "log_moment_slope_with_log_volume": -0.05, "hydrostatic_bulk_modulus_GPa": 38.3}, "ground_state": {"method": "r²SCAN+U", "program": "dft", "energy_above_hull_meV_per_atom": 38, "band_gap_eV": 0.74, "band_gap_with_spin_orbit_eV": 0.74, "magnetic_order": "ferromagnetic", "kind_of_order_is_decided_in_this_method": false}, "notes_on_the_results": {"notes": ["With 2% less and more volume (steps of 0.02 in ln V), and the shape and atoms relaxed, in the same magnetic order, the pressure changes by +0.76 and −0.77 GPa, which is a bulk modulus of 38.3 GPa. Each 1% of volume changes a by 0.46%, b by 0.11% and c by 0.45%, and the angles too.", "The r²SCAN+U gap changes by −43 meV when squeezed and by +48 meV when stretched, so dE/d ln V is 2.26 eV and dE/dP is −59.1 meV per GPa.", "The least direct gap changes by −36 meV when squeezed and by +41 meV when stretched, so its dE/d ln V is 1.93 eV and its dE/dP is −50.3 meV per GPa.", "The integral of the spin density's size, which is 0.11 μB per atom, changes by +0.08% when squeezed and by −0.12% when stretched, so d ln m/d ln V is −0.05. The net moment doesn't change.", "The remaining notes are on the crystal's structure and ground state.", "The magnetic order is undecided, since the lowest states are too close to rank with confidence."]}, "run_times": {"this_property": ["r²SCAN+U relaxation in a fixed cell, 7 runs (26 atoms, 108 k-points, spin-polarised): from 73 s (2 steps) to 3.8 min (8 steps) on 16 vCPUs (AMD EPYC), summing to 19 min.", "r²SCAN+U single point with band energies, 3 runs (26 atoms, 108 k-points, spin-polarised): from 34 s (bands at 38 k-points) to 47 s (bands at 53 k-points) on 16 vCPUs (AMD EPYC), summing to 2.0 min.", "Together these used 5.5 vCPU-hours."]}}